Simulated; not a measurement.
{"formula": "YCrFe11", "space_group": "Imm2", "property": "plasma frequency and Fermi velocity", "method": {"name": "r²SCAN", "program": "The DFT code and BoltzTraP2 26.3.1", "known_error": "In our tests on 28 metals, its plasma frequencies missed the measured ones by 13% in the median and were mostly too high, most of all in the magnets Fe and FeSn, at 1.7 and 2.6 times the measured."}, "notes": ["BoltzTraP2 interpolated the bands from 530 irreducible k-points. The sums over the Fermi surface are at 300 K, without spin–orbit coupling. The plasma frequency is Drude's, unscreened. All electrons are taken to have one mean free path λ, which isn't calculated. Correlations that make electrons heavier are left out.", "These are the figures of the magnetic order that is given, and can change much with that order.", "The remaining notes are on the crystal's structure and ground state.", "r²SCAN puts the magnetic metals Cr, Fe and Co too low in energy beside many of their compounds, so one that has been made can seem unstable, most of all where that element is among its competing phases.", "r²SCAN can give a metal moments that are too large, or that the real one lacks, and can choose the wrong order."], "structure": {"cell": {"a": 4.812, "b": 8.414, "c": 8.562}, "sites": [["Y", "2a", 0, 0, 0], ["Cr", "2a", 0, 0, 0.3697], ["Fe", "2a", 0, 0, 0.6454], ["Fe", "2b", 0, 0.5, 0.2766], ["Fe", "2b", 0, 0.5, 0.7355], ["Fe", "4d", 0, 0.29, 0.5101], ["Fe", "4d", 0, 0.3573, 0.01], ["Fe", "8e", 0.2519, 0.2513, 0.2566]], "relaxed_in": "r²SCAN", "starting_structure": "a calculated one from the Materials Project"}, "values": {"plasma_frequency_eV": 3.14, "rms_fermi_velocity_1e5_m_per_s": 3.44, "resistivity_times_mean_free_path_1e-16_ohm_m2": 21.0, "lowest_plasma_frequency_eV": 2.85, "highest_plasma_frequency_eV": 3.39, "resistivity_times_mean_free_path_along_best_axis_1e-16_ohm_m2": 18.9, "resistivity_times_mean_free_path_along_worst_axis_1e-16_ohm_m2": 26.3, "spin_polarisation_of_current_percent": 69}, "ground_state": {"method": "r²SCAN", "program": "dft", "energy_above_hull_meV_per_atom": 26, "magnetic_order": "ferrimagnetic"}, "notes_on_the_results": {"notes": ["The plasma frequency is 3.39 eV along a, 3.17 along c and 2.85 along b, with a root mean square of 3.14.", "The resistivity times λ is 18.9 × 10⁻¹⁶ Ω m² along a, 19.3 along c and 26.3 along b, with a harmonic mean of 21.0.", "The mean plasma frequency is 2.89 eV for the majority spin and 1.23 eV for the minority spin, which add in squares. In these sums the two spins have 0.16 and 0.27 states per eV and atom, with root-mean-square velocities of 5.20 and 1.70 × 10⁵ m/s. With one relaxation time, the current's spin polarisation is 69%, in favour of the majority spin."]}, "run_times": {"this_property": ["r²SCAN single point with band energies, 6 runs (13 atoms, 500 k-points, spin-polarised): from 36 s (bands at 89 k-points) to 94 s (bands at 320 k-points) on 16 vCPUs (AMD EPYC), summing to 6.6 min.", "BoltzTraP2, band interpolation and Boltzmann transport, 3 runs (13 atoms, 14 bands): from 6 s (89 irreducible k-points) to 12 s (530 irreducible k-points) on 4 vCPUs (AMD EPYC), summing to 25 s.", "Together these used 1.8 vCPU-hours."]}}